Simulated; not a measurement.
{"property": "hyperfine couplings of a paramagnetic defect, as ESR and ENDOR would see them", "host": "wurtzite AlN", "formula": "AlN", "defect": "P on a site of Al", "symbol": "P_Al", "charge": 1, "spin_S": "1/2", "method": "Every coupling is calculated by DFT, and not measured, in the plane-wave PAW program VASP 6.6.1 (a patched build), with the tensors as in Szász, Hornos, Marsman and Gali (Phys. Rev. B 88, 075202). Each is under its method's name: the screened hybrid HSE06; DD-PBE0, an unscreened hybrid with a share of 1/ε∞ = 0.236 of exact exchange (with ε∞ from r²SCAN in our DFT code); the meta-GGA r²SCAN; or the GGA PBEsol. With less exact exchange a trapped carrier tends to spread further. The cell has 160 sites, on r²SCAN's lattice from our DFT code, with the Γ point alone, a cutoff of 400 eV and the PAW files Al_GW, N and P_GW. The starting structure and the spin came from an earlier search over sites, shapes and spins, in r²SCAN and HSE06 in our DFT code. HSE06 relaxed it at that spin, aiming at forces under 0.05 eV/Å. Each method was then made self-consistent at that one structure and spin, from HSE06's orbitals. To show the one k-point's error, which is probably smaller in the hybrids, PBEsol was also run on a 2×2×2 Monkhorst–Pack mesh. The contact term includes VASP's perturbative term for the core's polarisation at N, which VASP finds with a GGA's potential in every method. It leaves out the frozen core's polarisation at Al and P. The calculation is scalar-relativistic, with no spin–orbit coupling, and so has no g shift and no orbital term. It has no vibrations either. Nuclear spins, moments and abundances are from EasySpin's table, after Stone (IAEA INDC(NDS)-0658 and 0650).", "lab_check": "For nuclei other than transition-metal guests' own, the method passed its check against 73 measured couplings of 45 centres: HSE06's median error in a coupling's size was 7%, with 65 within 30%. DD-PBE0's was 7%, r²SCAN's 10% and PBEsol's 19%. HSE06's median error in 16 measured quadrupole couplings' sizes was 8%, and 58 of 71 centres had the point group of their source's model. Signs weren't checked, and many of the measured values were read from abstracts or from others' tables. Another 8 measured centres have no finished calculation.", "known_error": "In tests in HSE06 on a few centres, the largest coupling of the atom with the most spin changed by up to 7% in a cell twice as large (5 centres, in SiC, AlN, Si₃N₄ and HfO₂), by up to 3% with a higher cutoff and finer grids (9 centres), and by under 1% when relaxed further (10). In the first two of those tests, weaker couplings changed by up to 11% and 6%. All of those were at the Γ point. For five more centres in smaller cells of InGaZnO₄, In₂O₃ and ZnO, three of them at a mean-value point, the higher cutoff and finer grids changed none by over 4%. In narrower gaps the spin reaches further, and the errors are larger: for Se⁺ in Si, in PBEsol, 512 sites on a mesh changed the nearest Si's coupling by about 20%, and a weaker one by over a factor of two. Each PAW file was tested on a few small radicals or free ions, against all-electron X2C in PySCF in the same functional, with the coupling's operator by our own code. Each isotope below has VASP's error in a for the worst test with s-like spin, and for the worst with pure p or d spin, whose a comes from polarisation alone, where there was such a test. Those errors are percentages of the all-electron HSE06 value, and a positive one lies on the side away from zero. With p or d spin, much of r²SCAN's and PBEsol's difference from HSE06 in a is this error in the core's treatment, so b and the atoms' spins compare the functionals more fairly. The field gradients weren't tested in that way. Quadrupole couplings of B, Zn, Ga, Ge and In may be somewhat off. Searching 47 defects again, with three times the random moves, found a state that was over 0.1 eV lower at 5 of their 154 stable charges (3%), all in oxides.", "definitions": "Couplings are for H = S·A·I, with the state's whole spin S, and include the sign of the isotope's magnetic moment. The isotropic part a is the contact term. The axial part b is half of the dipolar principal value of largest size, so an axial tensor has a + 2b along its axis and a − b across it. At g = 2, 28.0 MHz splits a line by 1 mT. Vzz is the electric field gradient's principal value of largest size, and η is |Vxx − Vyy|/|Vzz|. In the methods other than HSE06, b and Vzz are from the principal values whose axes lie nearest to HSE06's. An atom's spin is the net spin, in electrons, of all the space that is nearer to it than to any other atom, so a vacancy's is shared among its neighbours. The parts by angular momentum are those within its PAW sphere, which misses much of a diffuse orbital and can take in some of a neighbour's. Places are in Å from the defect's middle. They and the axes are in the Cartesian frame of the primitive cell below. A small v is a vacancy.", "notes": ["In the search this charge was never the lowest, at any Fermi level in the gap, so it would be seen only out of equilibrium, as after light or irradiation.", "The quadrupole coupling of Al may be somewhat too small, through its PAW file."], "structure_in_HSE06": {"in_words": "One P lies on a 4-fold site of Al, with 4 N at 1.75 to 1.84 Å.", "atoms_as_element_x_y_z_spin": ["P 0.00 0.00 0.00 0.37", "N -0.27 1.58 -0.69 0.11", "N 1.24 -1.02 -0.69 0.11", "N -0.23 -0.13 1.73 0.09", "N -1.51 -0.87 -0.58 0.00"]}, "spin_on_all_atoms_by_element": {"HSE06": {"Al": 0.22, "N": 0.41, "P": 0.37}, "DD-PBE0": {"Al": 0.22, "N": 0.41, "P": 0.37}, "r²SCAN": {"Al": 0.21, "N": 0.42, "P": 0.37}, "PBEsol": {"Al": 0.25, "N": 0.42, "P": 0.33}, "PBEsol on the mesh": {"Al": 0.24, "N": 0.42, "P": 0.34}}, "isotopes": {"³¹P": {"I": "1/2", "γ/2π_MHz/T": 17.251, "natural_abundance_percent": 100.0, "tests_on_radicals": {"with s-like spin": {"all_electron_a_in_HSE06_MHz": 1159, "VASP's_error_percent": {"HSE06": 2, "r²SCAN": -4, "PBEsol": 3}}, "with pure p spin": {"all_electron_a_in_HSE06_MHz": 131, "VASP's_error_percent": {"HSE06": 14, "r²SCAN": -21, "PBEsol": 31}}, "VASP's_error_in_b_in_HSE06_percent": -1}}, "²⁷Al": {"I": "5/2", "γ/2π_MHz/T": 11.103, "Q_barn": 0.1466, "natural_abundance_percent": 100.0, "tests_on_radicals": {"with s-like spin": {"all_electron_a_in_HSE06_MHz": 640, "VASP's_error_percent": {"HSE06": -1, "r²SCAN": -5, "PBEsol": 0}}, "with pure p spin": {"all_electron_a_in_HSE06_MHz": -118, "VASP's_error_percent": {"HSE06": 4, "r²SCAN": 11, "PBEsol": -4}}, "VASP's_error_in_b_in_HSE06_percent": 0}}, "¹⁴N": {"I": "1", "γ/2π_MHz/T": 3.078, "Q_barn": 0.02044, "natural_abundance_percent": 99.632, "tests_on_radicals": {"with s-like spin": {"all_electron_a_in_HSE06_MHz": 127, "VASP's_error_percent": {"HSE06": 2, "r²SCAN": 13, "PBEsol": 5}}, "with pure p spin": {"all_electron_a_in_HSE06_MHz": 26.2, "VASP's_error_percent": {"HSE06": 6, "r²SCAN": 67, "PBEsol": 22}}, "VASP's_error_in_b_in_HSE06_percent": 3}}}, "about_the_shells": "No symmetry was imposed on the runs. The approximate point group has those of the crystal's operations that keep the nearby atoms within 0.07 Å (0.2 Å in a flexible network, if its bonds match), and the main spins and their couplings within 15%, in HSE06 or on a mesh if one was run. Spins and tensors are averaged over it, since the supercell and its k-point often have less symmetry than the defect. Where they split like nuclei by more than that, the group found is too low. A shell is the nuclei of one element that lie about as far from the defect's middle and whose principal values match within about 5% of the largest, by symmetry or by chance. Its values are their mean, and its place, neighbours and axis are those of one of them. Only the defect's own atoms, those with the most spin and the most strongly coupled are given, and none that lies nearly as close to the defect's image in the next cell. The values are for one frozen structure, whose spin can be gathered on fewer atoms than ESR finds. A real centre that hops or tunnels between like distortions shows their average, and one on another of the host's sites may differ.", "approximate_point_group": "Cs", "shells": [{"nucleus": "³¹P", "count": 1, "role": "the defect's own and the one with the most spin in HSE06", "place_Å": "0.00 0.00 0.00", "neighbours": "4 N at 1.75 to 1.84 Å", "spin_on_each_atom": {"HSE06": 0.37, "DD-PBE0": 0.368, "r²SCAN": 0.369, "PBEsol": 0.327, "PBEsol on the mesh": 0.343}, "spin_in_its_sphere_in_HSE06": {"s": 0.047, "p": 0.129, "d": 0.058}, "isotropic_a_MHz": {"HSE06": 1042, "DD-PBE0": 1036, "r²SCAN": 1087, "PBEsol": 1034, "PBEsol on the mesh": 1032}, "axial_b_MHz": {"HSE06": 112, "DD-PBE0": 112, "r²SCAN": 114, "PBEsol": 94.3, "PBEsol on the mesh": 101}, "principal_values_in_HSE06_MHz": [1267, 930, 929], "axis_of_b_in_HSE06": "0.82 0.47 0.32"}, {"nucleus": "²⁷Al", "count": 1, "place_Å": "-1.79 -1.03 2.42", "from_the_nearest_atom_with_the_most_spin_Å": 3.18, "neighbours": "4 N at 1.87 to 1.93 Å", "spin_on_each_atom": {"HSE06": 0.026, "DD-PBE0": 0.026, "r²SCAN": 0.027, "PBEsol": 0.029, "PBEsol on the mesh": 0.028}, "spin_in_its_sphere_in_HSE06": {"s": 0.008, "p": 0.009, "d": 0.002}, "isotropic_a_MHz": {"HSE06": 72.4, "DD-PBE0": 72.8, "r²SCAN": 75.6, "PBEsol": 82.0, "PBEsol on the mesh": 74.6}, "axial_b_MHz": {"HSE06": 4.08, "DD-PBE0": 4.09, "r²SCAN": 4.11, "PBEsol": 3.91, "PBEsol on the mesh": 4.15}, "principal_values_in_HSE06_MHz": [80.6, 68.5, 68.2], "axis_of_b_in_HSE06": "0.86 0.49 -0.15", "quadrupole_coupling_eQVzz/h_MHz": {"HSE06": 4.28, "DD-PBE0": 4.29, "r²SCAN": 4.15, "PBEsol": 4.35, "PBEsol on the mesh": 4.15}, "η_in_HSE06": 0.71}, {"nucleus": "¹⁴N", "count": 2, "place_Å": "1.24 -1.02 -0.69", "from_the_nearest_atom_with_the_most_spin_Å": 1.75, "neighbours": "1 P at 1.75 Å and 3 Al at 1.93 to 1.98 Å", "spin_on_each_atom": {"HSE06": 0.11, "DD-PBE0": 0.11, "r²SCAN": 0.111, "PBEsol": 0.104, "PBEsol on the mesh": 0.106}, "spin_in_its_sphere_in_HSE06": {"s": 0.018, "p": 0.054}, "isotropic_a_MHz": {"HSE06": 55.8, "DD-PBE0": 55.7, "r²SCAN": 58.9, "PBEsol": 55.8, "PBEsol on the mesh": 51.7}, "core's_part_of_a_in_HSE06_MHz": -3.39, "axial_b_MHz": {"HSE06": 4.49, "DD-PBE0": 4.49, "r²SCAN": 4.58, "PBEsol": 4.03, "PBEsol on the mesh": 4.21}, "principal_values_in_HSE06_MHz": [64.7, 51.4, 51.1], "axis_of_b_in_HSE06": "-0.15 0.82 0.55", "quadrupole_coupling_eQVzz/h_MHz": {"HSE06": 2.24, "DD-PBE0": 2.25, "r²SCAN": 2.25, "PBEsol": 2.13, "PBEsol on the mesh": 2.11}, "η_in_HSE06": 0.24}, {"nucleus": "¹⁴N", "count": 1, "place_Å": "-0.23 -0.13 1.73", "from_the_nearest_atom_with_the_most_spin_Å": 1.75, "neighbours": "1 P at 1.75 Å and 3 Al at 1.93 to 1.96 Å", "spin_on_each_atom": {"HSE06": 0.088, "DD-PBE0": 0.088, "r²SCAN": 0.088, "PBEsol": 0.084, "PBEsol on the mesh": 0.086}, "spin_in_its_sphere_in_HSE06": {"s": 0.015, "p": 0.038}, "isotropic_a_MHz": {"HSE06": 49.5, "DD-PBE0": 49.5, "r²SCAN": 52.0, "PBEsol": 51.9, "PBEsol on the mesh": 47.4}, "core's_part_of_a_in_HSE06_MHz": -2.09, "axial_b_MHz": {"HSE06": 3.2, "DD-PBE0": 3.2, "r²SCAN": 3.25, "PBEsol": 2.84, "PBEsol on the mesh": 3.02}, "principal_values_in_HSE06_MHz": [55.9, 46.4, 46.2], "axis_of_b_in_HSE06": "-0.55 -0.32 0.77", "quadrupole_coupling_eQVzz/h_MHz": {"HSE06": 2.32, "DD-PBE0": 2.33, "r²SCAN": 2.33, "PBEsol": 2.23, "PBEsol on the mesh": 2.17}, "η_in_HSE06": 0.33}, {"nucleus": "²⁷Al", "count": 2, "place_Å": "1.34 -2.85 -0.08", "from_the_nearest_atom_with_the_most_spin_Å": 3.15, "neighbours": "4 N at 1.86 to 1.93 Å", "spin_on_each_atom": {"HSE06": 0.015, "DD-PBE0": 0.015, "r²SCAN": 0.015, "PBEsol": 0.017, "PBEsol on the mesh": 0.016}, "spin_in_its_sphere_in_HSE06": {"s": 0.003, "p": 0.004, "d": 0.002}, "isotropic_a_MHz": {"HSE06": 25.3, "DD-PBE0": 25.5, "r²SCAN": 26.6, "PBEsol": 31.4, "PBEsol on the mesh": 26.0}, "axial_b_MHz": {"HSE06": 1.93, "DD-PBE0": 1.93, "r²SCAN": 1.98, "PBEsol": 1.9, "PBEsol on the mesh": 1.94}, "principal_values_in_HSE06_MHz": [29.2, 23.6, 23.2], "axis_of_b_in_HSE06": "-0.03 -0.64 0.76", "quadrupole_coupling_eQVzz/h_MHz": {"HSE06": 5.42, "DD-PBE0": 5.43, "r²SCAN": 5.24, "PBEsol": 5.44, "PBEsol on the mesh": 5.37}, "η_in_HSE06": 0.61}, {"nucleus": "²⁷Al", "count": 2, "place_Å": "1.34 -1.02 -2.64", "from_the_nearest_atom_with_the_most_spin_Å": 3.13, "neighbours": "4 N at 1.87 to 1.95 Å", "spin_on_each_atom": {"HSE06": 0.012, "DD-PBE0": 0.012, "r²SCAN": 0.012, "PBEsol": 0.014, "PBEsol on the mesh": 0.013}, "spin_in_its_sphere_in_HSE06": {"s": 0.002, "p": 0.002, "d": 0.002}, "isotropic_a_MHz": {"HSE06": 13.8, "DD-PBE0": 14.0, "r²SCAN": 14.8, "PBEsol": 19.1, "PBEsol on the mesh": 15.4}, "axial_b_MHz": {"HSE06": 1.31, "DD-PBE0": 1.32, "r²SCAN": 1.35, "PBEsol": 1.31, "PBEsol on the mesh": 1.35}, "principal_values_in_HSE06_MHz": [16.4, 12.6, 12.3], "axis_of_b_in_HSE06": "0.00 -0.43 0.90", "quadrupole_coupling_eQVzz/h_MHz": {"HSE06": 7.78, "DD-PBE0": 7.78, "r²SCAN": 7.56, "PBEsol": 7.68, "PBEsol on the mesh": 7.58}, "η_in_HSE06": 0.13}, {"nucleus": "²⁷Al", "count": 2, "place_Å": "1.35 4.37 2.42", "from_the_nearest_atom_with_the_most_spin_Å": 5.18, "neighbours": "4 N at 1.88 to 1.90 Å", "spin_on_each_atom": {"HSE06": 0.003, "DD-PBE0": 0.003, "r²SCAN": 0.004, "PBEsol": 0.004, "PBEsol on the mesh": 0.003}, "spin_in_its_sphere_in_HSE06": {"s": 0.002, "p": 0.001}, "isotropic_a_MHz": {"PBEsol": 16.7, "PBEsol on the mesh": 11.4}, "axial_b_MHz": {"HSE06": 0.55, "DD-PBE0": 0.56, "r²SCAN": 0.58, "PBEsol": 0.49, "PBEsol on the mesh": 0.56}, "principal_values_in_HSE06_MHz": [13.7, 12.0, 12.0], "axis_of_b_in_HSE06": "-0.03 0.99 0.17", "quadrupole_coupling_eQVzz/h_MHz": {"HSE06": 1.82, "DD-PBE0": 1.83, "r²SCAN": 1.8, "PBEsol": 1.76, "PBEsol on the mesh": 1.74}, "η_in_HSE06": 0.57}, {"nucleus": "²⁷Al", "count": 2, "place_Å": "1.36 2.51 -0.06", "from_the_nearest_atom_with_the_most_spin_Å": 2.86, "neighbours": "4 N at 1.87 to 1.98 Å", "spin_on_each_atom": {"HSE06": 0.049, "DD-PBE0": 0.049, "r²SCAN": 0.045, "PBEsol": 0.046, "PBEsol on the mesh": 0.049}, "spin_in_its_sphere_in_HSE06": {"s": -0.001, "p": 0.003, "d": 0.006}, "isotropic_a_MHz": {"HSE06": -8.99, "DD-PBE0": -8.72, "r²SCAN": -9.74, "PBEsol": -3.72, "PBEsol on the mesh": -2.6}, "axial_b_MHz": {"HSE06": 2.77, "DD-PBE0": 2.79, "r²SCAN": 2.61, "PBEsol": 2.79, "PBEsol on the mesh": 2.92}, "principal_values_in_HSE06_MHz": [-11.8, -11.7, -3.45], "axis_of_b_in_HSE06": "-0.03 0.93 -0.36", "quadrupole_coupling_eQVzz/h_MHz": {"HSE06": 4.98, "DD-PBE0": 4.99, "r²SCAN": 4.79, "PBEsol": 4.92, "PBEsol on the mesh": 4.9}, "η_in_HSE06": 0.6}], "agreement_between_methods": {"about": "Each is against HSE06. The overlap is 1 − Σ|s − s′|/Σ(|s| + |s′|) over all atoms, and is 1 where their spins are the same. The counts and the mean are over the shells above that have a principal value of 5 MHz or more in HSE06, and the mean is of the changes' sizes, in the principal value whose axis lies nearest to that of HSE06's largest. DD-PBE0 has nearly HSE06's share of exact exchange in this host, so their agreement is little test.", "DD-PBE0": {"overlap_of_the_atoms'_spins": 1.0, "shells_with_the_same_sign_of_a": "8 of 8", "same_strongest_shell": true, "mean_change_in_the_largest_principal_value_percent": 1}, "r²SCAN": {"overlap_of_the_atoms'_spins": 0.99, "shells_with_the_same_sign_of_a": "8 of 8", "same_strongest_shell": true, "mean_change_in_the_largest_principal_value_percent": 5}, "PBEsol": {"overlap_of_the_atoms'_spins": 0.93, "shells_with_the_same_sign_of_a": "8 of 8", "same_strongest_shell": true, "mean_change_in_the_largest_principal_value_percent": 18}}, "host_crystal": {"space_group": "P6_3mc", "primitive_cell_Å": ["3.1071 0.0000 0.0000", "-1.5536 2.6908 0.0000", "0.0000 0.0000 4.9789"], "supercell_matrix": [[-4, 0, 0], [1, -2, 2], [2, 5, 0]], "nearest_image_Å": 12.4}, "run_times": ["a rough start in PBEsol or PBEsol+U, an HSE06 relaxation, and the couplings in HSE06 and then in the three other methods, and in PBEsol on a mesh, in VASP (160 atoms): 3,284 s on 16 vCPUs (AMD EPYC)."]}